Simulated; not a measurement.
{"formula": "SrCO3", "space_group": "Pnma", "property": "the elastic constants, and the bulk, shear and Young's moduli, in HSE06", "method": {"name": "small strains in HSE06, starting from the crystal as relaxed in HSE06", "program": "dft", "run_in": "HSE06", "as_run": ["The DFT code strained the relaxed crystal in HSE06. Its stresses are corrected for a coarse k-mesh by runs of r²SCAN."], "by_quantity": ["bulk modulus: HSE06, Hill's mean"], "in_general": "The crystal is relaxed in HSE06, with D3 dispersion if its ground state is in HSE06+D3 or has layers, chains or molecules, and strained slightly along each independent direction, in its magnetic order. Each cell's atoms are relaxed on a coarse k-mesh, and r²SCAN's change of stress on a fine one corrects for that, except in magnetic, correlated or nearly gapless insulators. The moduli are Hill's means at 0 K. The DFT code relaxes the crystal and each strained cell's atoms, and gives the stresses. Our own scripts combine them and fit the constants."}, "notes": ["The DFT code strained the relaxed crystal in HSE06. Its stresses are corrected for a coarse k-mesh by runs of r²SCAN."], "values": {"bulk_modulus_in_HSE06_in_GPa": 61, "shear_modulus_in_HSE06_in_GPa": 31, "Young's_modulus_in_HSE06_in_GPa": 80}, "structure": {"cell": {"a": 6.088, "b": 5.113, "c": 8.424}, "sites": [["Sr", "4c", 0.2438, 0.25, 0.0839], ["C", "4c", 0.0827, 0.25, 0.7417], ["O", "4c", 0.0909, 0.25, 0.5901], ["O", "8d", 0.0838, 0.0331, 0.8182]], "relaxed_in": "HSE06", "starting_structure": "a measured one from the Crystallography Open Database"}, "notes_on_the_results": {"notes": ["Elastic constants in GPa (atoms relaxed under strains of about 1%, x along a and y in the plane of a and b): C₁₁ = 75.4, C₁₂ = 31.3, C₁₃ = 40.4, C₂₂ = 145, C₂₃ = 52.3, C₃₃ = 103, C₄₄ = 35.5, C₅₅ = 33.6, C₆₆ = 25.3.", "A polycrystal, by Hill's mean: bulk modulus 60.9 GPa, shear modulus 31.3 GPa, Young's modulus 80.2 GPa, Poisson's ratio 0.28.", "Held at the hybrid's lattice and not its own, and with its atoms relaxed, r²SCAN gives a bulk modulus of 61.6 GPa and a shear modulus of 31.6 GPa."]}, "run_times": {"this_calculation": ["r²SCAN relaxation in a fixed cell for the elastic constants, 7 runs (20 atoms, 72 k-points): from 20 s to 57 s (both of those: 7 steps) on 16 vCPUs, summing to 3.9 min.", "HSE06 relaxation in a fixed cell for the elastic constants, 6 runs (20 atoms, 18 k-points): from 67 s to 5.2 min (both of those: 4 steps) on 16 vCPUs, summing to 15 min.", "r²SCAN single point for the elastic constants, 12 runs (20 atoms): from 5 s (18 k-points) to 12 s (72 k-points) on 4 vCPUs (AMD EPYC), summing to 1.7 min.", "Together these used 5.1 vCPU-hours."]}}